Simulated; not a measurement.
{"formula": "Mg3Ru2", "space_group": "P4_132", "property": "Mössbauer parameters", "of": {"nucleus": "99Ru"}, "method": {"name": "r²SCAN", "program": "dft", "known_error": "In our tests its isomer shifts missed 11 measured ones by 0.06 mm/s on average, of a range of 1.9."}, "notes": ["The parameters are for atoms at rest. Velocities are for the γ ray of 89.4 keV. The coupling is eQVzz, for the excited level's tabulated quadrupole moment Q of +231 mb (Stone, IAEA, INDC(NDS)-0833, 2021).", "The isomer shift is against Ru metal, from the density at the nucleus by a straight line that is fitted to the measured shifts of 11 sites. Four of those are complex ions, which we calculated in salts of our own choice. We haven't compared this nucleus's calculated couplings with measured ones."], "values": {"sites": {"Ru": {"isomer_shift_mm_per_s": -0.04, "quadrupole_coupling_mm_per_s": -0.55, "Vzz_1e21_V_per_m2": -7.07, "asymmetry": 0, "Vzz_axis": "along ⟨111⟩"}}}, "structure": {"cell": {"a": 6.911}, "sites": [["Mg", "12d", 0.125, 0.2059, 0.4559], ["Ru", "8c", 0.0754, 0.0754, 0.0754]], "relaxed_in": "r²SCAN", "starting_structure": "a measured one from the Crystallography Open Database"}, "ground_state": {"method": "r²SCAN", "program": "dft", "energy_above_hull_meV_per_atom": 0, "magnetic_order": "none"}, "notes_on_the_results": {"notes": ["By Löwdin's projections, Ru's d orbitals hold 7.69 electrons, and dxy + dx²−y² − (dxz + dyz)/2 − dz² is −0.43, with z along the axis of Vzz. These counts move charge from anions to cations, so they compare only between sites with like neighbours, and to about 0.03 electron. A positive imbalance makes Vzz more positive, but uneven p orbitals, which aren't counted, often outweigh it."]}, "run_times": {"this_property": ["r²SCAN single point with electric field gradients (20 atoms, 9×9×9 k-mesh): 16 s on 16 vCPUs (AMD EPYC).", "r²SCAN single point with electric field gradients (20 atoms, 7×7×7 k-mesh): 28 s on 4 vCPUs (AMD EPYC).", "r²SCAN single point (20 atoms, 7×7×7 k-mesh): 44 s on 4 vCPUs (AMD EPYC).", "Together these used 9.1 vCPU-minutes."]}}